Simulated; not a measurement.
{"formula": "Sr5Sn2As6", "space_group": "Pbam", "property": "barrier to an ion's migration", "of": {"ion": "Sr", "charge": 2, "mechanism": "interstitial", "path": "the easiest"}, "method": {"name": "HSE06 in a supercell, on paths from nudged elastic bands in the learned potential PET-MAD", "program": "The DFT code, with UPET 0.3.1 and ASE 3.30 for the paths", "known_error": "In our tests on 21 barriers of charged defects in insulators, nearly all of them vacancies, HSE06 missed the measured one by 0.16 eV on average and was too low in 17, where r²SCAN missed by 0.13 eV."}, "notes": ["The barrier is the least energy, above the lowest form of one isolated interstitial, at which the hops that were found join into an endless path. The energy to make the interstitial, its binding to other defects, and zero-point motion are left out.", "The potential's own figures and the hops' lengths come from structures that the learned potential PET-MAD relaxed and DFT didn't. The potential was trained on r²SCAN, and has no notion of charge.", "HSE06 samples the supercell's whole zone with a mesh of 2 k-points.", "Within one search, any second potential only recalculates the energies, with no atom moved, and its figures aren't given here.", "The search follows a limited number of forms and hops, and can miss a lower path.", "Fixed settings of the search for hops, unless a run says otherwise: BFGS relaxes the defect's forms to 0.015 eV/Å or for 150 steps, whichever comes first. Each hop is first relaxed halfway along, in up to 5 of the roomiest ways past the atoms in between. Only hops that may bear on a barrier, and a few more, get a band, by one of those ways. Another way gets one only if its middle lies below that band's top, so a lower way can be missed. A band starts with 5 to 9 images between its ends, and has springs of 1 eV/Å² and the improved tangent. FIRE moves it to 0.3 eV/Å or for 25 steps, and then, with its top image climbing and looser limits for the others, to 0.04 eV/Å or for 80 steps. A band that passes a resting place is split there. A top image that hasn't settled is then moved on its own, by BFGS. A hop is given up if its ends relax to other places, if over 0.12 eV/Å is left on its top image, or if an atom jumps over 2.2 Å between images. In a larger cell BFGS relaxes each form and saddle to 0.01 eV/Å or for 110 steps, with a saddle kept from moving along its unstable mode, or along its band if none is found. It counts as lost there if its fastest atom's distance to one of its 4 nearest neighbours changes by over 0.3 Å. Any band still running 120 minutes into the search is stopped, and so is any relaxation at 180 minutes.", "Fixed settings of the denser bands in PET-MAD: up to 12 hops that still have no saddle, and may decide the easiest path or the barrier that was asked for, get such bands from two starts, and keep the lower. Those have 7 to 35 images between their ends, whatever number the run has set, and springs of 5 eV/Å². FIRE moves them whole for up to 250 steps, and only then do their top images climb, by BFGS. They are given up 220 minutes into the search, and in this potential the search's other two limits on time are 180 minutes longer than usual.", "Fixed settings of DFT's correction of a hop: it takes up to 10 quasi-Newton steps, which start from the potential's force constants and move no atom over 0.2 Å. They end once the next is predicted to change the energy by under 0.02 eV, or 0.06 after the last that is allowed, and that change is added. A saddle whose first forces reach 0.15 eV/Å (rms) is also tested by a step off it, if any step is left. HSE06 takes its own such steps after the semilocal functional's, from that one's geometry and force constants wherever it has settled the cell.", "The values leave out spin–orbit coupling."], "caution": "Some of these results are doubtful; see the notes after them.", "values": {"barrier_eV": 0.83, "path_crosses_the_crystal": "along c", "hops_calculated_in_DFT": [{"between": "form A and form B", "atoms_move_by_Å": [3.81, 2.72], "saddle_above_the_lowest_form_eV": 0.83}, {"between": "form A and form A", "atoms_move_by_Å": [2.72, 2.72], "saddle_above_the_lowest_form_eV": 0.83}], "neighbours_of_the_ion_that_moves_farthest": {"at_the_limiting_saddle": "4 As at 2.84 to 3.28 Å and 2 Sr at 3.16 to 3.44 Å", "nearest_other_atom_there": "As at 3.35 Å", "nearest_As_there_had_they_not_moved": "2.61 to 3.49 Å", "nearest_As_when_it_is_on_its_lattice_site": "7 at 3.28 to 3.37 Å"}, "by_the_learned_potential_alone": {"barrier_without_size_correction_eV": null, "energies_along_the_limiting_hop_without_size_correction_eV": [0.0, 0.11, 0.41, 0.67, 0.75, 0.69, 0.45, 0.12, 0.0], "limiting_hop_bows_by_Å": 0.2}}, "structure": {"cell": {"a": 12.466, "b": 14.123, "c": 4.248}, "sites": [["Sr", "2a", 0, 0, 0], ["Sr", "4g", 0.1213, 0.2417, 0], ["Sr", "4g", 0.1293, 0.5681, 0], ["Sn", "4h", 0.2143, 0.8955, 0.5], ["As", "4g", 0.1315, 0.8039, 0], ["As", "4h", 0.0768, 0.397, 0.5], ["As", "4h", 0.1702, 0.0774, 0.5]], "relaxed_in": "r²SCAN+rVV10", "starting_structure": "a measured one from the Crystallography Open Database"}, "ground_state": {"method": "r²SCAN+rVV10", "program": "dft", "energy_above_hull_meV_per_atom": 0, "magnetic_order": "none"}, "notes_on_the_results": {"notes": ["The supercell has 78 atoms and repeats every 12.5 Å, with the crystal's lattice held. The interstitial is made by adding Sr²⁺, against a uniform background charge, so no polaron goes with it. The lattice is r²SCAN+rVV10's, and HSE06's own could give another barrier. Nothing is added to HSE06 for the dispersion forces that the ground state's method has. The potential has no notion of charge, so its own energies may be those of another charge.", "As the potential relaxes it in this supercell, without DFT, the interstitial can rest in several forms. Form A is at (0.38, 0.19, 0.50), with 4 As at 2.85 to 3.05 Å, 2 Sr at 3.20 Å and 1 Sn at 3.29 Å. Form B, which is 0.36 eV higher, is at (0.47, 0.28, 0.50), with 4 As at 2.78 to 3.11 Å, 1 Sn at 3.08 Å and 2 Sr at 3.24 Å.", "The barrier isn't corrected for the strain between the defect and its periodic copies, which is often worth 0.1 eV. The potential's correction, from a cell of 312 atoms (22.7 Å), wasn't applied, since its energies shift there against each other by up to 0.29 eV, which is more than strain would explain, so the cell's size may matter more than usual. With the larger cell's energies, the potential's own barrier would go from 0.75 to 0.50 eV. No elastic band was run there, and its forms and saddles were only relaxed again, so one of them may have turned into another.", "For comparison, r²SCAN+rVV10 by the DFT code puts the limiting saddle 0.83 eV above the same form of the interstitial, in the same supercell, where HSE06 has 0.83.", "On the interstitial and the saddle as r²SCAN+rVV10 had relaxed them, HSE06 found forces of 0.05 and 0.05 eV/Å (rms), for which the change from relaxing, under 0.02 eV, was only estimated.", "Of 24 candidate hops, the potential has a finished band for 22. With no correction for the cell's size, it has the limiting hop's top at 0.75 eV. The lowest hops that this calculation left to the potential are one from form A to form B, of 1.63 Å along ⟨110⟩, with its top at 0.36 eV; one from form B to form B, of 4.25 Å along c, at 1.66 eV by a path that bows 2.2 Å; one from form A to form B, of 4.55 Å, at 1.67 eV. Those with no finished band include one from form A to form B, in which 2 atoms move, by 5.86 and 3.84 Å, whose roughly relaxed middle lies at 2.53 eV (though its saddle is probably over 2.95).", "HSE06's barrier was sought only for the easiest path. In the semilocal functional, the easiest path takes 0.83 eV, and joining hops into one network in all three directions takes 2.35 eV with a size correction, by a calculation that rests partly on structures which only the potential PET-OMat relaxed. The search tries no hop longer than 6.3 Å, and the 2.35 eV hop is nearly that long, so it may have missed a lower path. As the potential PET-OMat relaxes it, the path of the 2.35 eV hop bows 2.3 Å, so there may be other ways between its ends, which weren't followed.", "The potential's own barrier has no value, since the top of a hop that may decide the barrier changes from 0.75 to 0.50 eV between supercells of 78 and 312 atoms. Taken as they stand, its energies give 0.75 eV in this supercell.", "The remaining notes are on the crystal's structure and ground state.", "In r²SCAN+rVV10, a gap as narrow as this crystal's is often half the real one, or less."]}, "run_times": {"this_property": ["HSE06 single point (26 atoms, 4 k-points): 19 s on 16 vCPUs (AMD EPYC).", "HSE06 single point, 3 runs (79 atoms, 2 k-points, charged cell): 74 to 89 s each on 32 vCPUs, summing to 4.0 min.", "r²SCAN+rVV10 single point (26 atoms, 4 k-points): 14 s on 4 vCPUs (Intel Xeon).", "r²SCAN+rVV10 single point, 6 runs (79 atoms, 2 k-points, charged cell): 14 to 21 s each on 16 vCPUs (AMD EPYC), summing to 1.8 min.", "The learned potential PET-MAD, relaxations and nudged elastic bands for an interstitial's hops, then single points of the smaller cell in PET-OMat (79 atoms, at least 22 paths, minima and saddles relaxed again with 313 atoms): 59 min on 16 vCPUs (AMD EPYC).", "The learned potential PET-MAD, finite-difference Hessian to precondition DFT's steps, 3 runs (79 atoms): 65 to 77 s each on 4 vCPUs, summing to 3.6 min.", "Together these used 19 vCPU-hours."]}}